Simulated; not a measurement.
{"formula": "Bi4Ta2O11", "space_group": "P-1", "property": "point defect", "of": {"defect": "Bi vacancy", "site": ["Bi", "2i", 0.2644, 0.3749, 0.0196]}, "method": {"name": "r²SCAN supercell at one k-point, searched from several starting structures in PBEsol, corrected for its size, and set against HSE06's band edges", "program": "VASP 6.6.1, with our DFT code for the band edges and the permittivity, and pydefect 0.10.1 for the correction", "known_error": "This sort of defect wasn't checked systematically, but donors' levels deeper than 0.1 eV were 0.4 eV from measured ones on average, and anion vacancies' 0.6 eV; formation energies were 0.5 eV off for Schottky and Frenkel pairs, nearly all in halides, and a like calculation of neutral oxygen vacancies was 0.8 eV off."}, "notes": ["At a charge of −1 or above, the vacancy's holes can bond the anions around it in many ways. So further starting structures brought those anions together, or moved one towards the empty site. The most promising new structures, if any, were also relaxed in r²SCAN, and count where it finds them clearly lower. A still lower one isn't ruled out.", "In such a compound of Bi and Ta, HSE06's gap may be too wide as well as too narrow, and the levels' depths err with it. The edges' error also passes into the formation energies of charged states, and of those with a shallow or localised carrier.", "The remaining notes are on the crystal's structure and ground state.", "With spin–orbit coupling a gap in r²SCAN is usually too narrow, so it needn't be nearer the real one than the gap without."], "caution": "Some of these results are doubtful; see the notes after them.", "structure": {"cell": {"a": 6.613, "b": 7.668, "c": 9.942, "alpha": 79.01, "beta": 89.57, "gamma": 89.87}, "sites": [["Bi", "2i", 0.0679, 0.0488, 0.3169], ["Bi", "2i", 0.1096, 0.5459, 0.3317], ["Bi", "2i", 0.2491, 0.8732, 0.023], ["Bi", "2i", 0.2644, 0.3749, 0.0196], ["Ta", "2i", 0.4105, 0.2024, 0.6906], ["Ta", "2i", 0.4155, 0.703, 0.6865], ["O", "2i", 0.0408, 0.0875, 0.1049], ["O", "2i", 0.0947, 0.6131, 0.118], ["O", "2i", 0.1316, 0.2576, 0.651], ["O", "2i", 0.1315, 0.6565, 0.673], ["O", "2i", 0.2832, 0.2691, 0.2623], ["O", "2i", 0.2862, 0.8542, 0.2629], ["O", "2i", 0.3428, 0.9464, 0.713], ["O", "2i", 0.3884, 0.1754, 0.8947], ["O", "2i", 0.4123, 0.6335, 0.9014], ["O", "2i", 0.4821, 0.4537, 0.685], ["O", "2i", 0.4941, 0.7823, 0.4998]], "relaxed_in": "r²SCAN", "starting_structure": "a calculated one from the Materials Project"}, "values": {"host_band_gap_eV": 4.06, "stable_charges": null, "transition_levels": [{"charges": "-2/-3", "above_valence_band_eV": null, "below_conduction_band_eV": null}], "formation_energy_with_fermi_level_at_valence_band_top_eV": {"-2": null, "-3": 6.69}, "formation_energy_with_fermi_level_in_mid_gap_eV": 0.61, "growth_for_these_energies": {"favours_the_defect": "most", "chemical_potentials_from_elements_at_0_K_eV": {"Bi": -1.63}, "in_equilibrium_with": ["O₂ gas at 1000 K and 1 bar", "solid BiTaO₄ from the Materials Project"]}, "opposite_growth": {"chemical_potentials_from_elements_at_0_K_eV": {"Bi": 0.0}, "in_equilibrium_with": ["elemental Bi"], "adds_to_formation_energy_eV": 1.63}}, "ground_state": {"method": "r²SCAN", "program": "our DFT code", "energy_above_hull_meV_per_atom": 0, "magnetic_order": "none"}, "notes_on_the_results": {"notes": ["Charges from +1 to −3 were calculated, in a supercell of 68 atoms whose images lie 10.1 Å apart. There, at one mean-value k-point, away from Γ, VASP relaxed 53 defect structures with PBEsol, and then, with r²SCAN, the best at each charge that the defect held. A relaxation stops, often at its first step in the second functional, once it is predicted to gain under 4 meV more in the first or 8 meV in the second, and that gain is counted. One that runs out of steps may have up to 50 meV left. The size correction (after Kumagai and Oba) uses a static permittivity of 33 to 89 by axis. Of three sites it is on the one that is lowest at a charge of −3, by 0.18 and 0.37 eV in PBEsol. Its other charges were started only there, and on another site its levels may differ. Of the four sites that Bi has, only three were calculated.", "Aligned by the mean electrostatic potential, HSE06's valence-band top lies 0.52 eV below r²SCAN's, and its conduction-band bottom 0.25 eV above r²SCAN's, whose gap is 3.29 eV with the supercell's settings. These values leave out spin–orbit coupling, which narrows the ground state's gap by 0.38 eV. Unless it is said below, a deep level stays put while those edges move, so its depth changes by that edge's shift.", "The level (−2/−3) isn't settled: at a charge of −2, the search for a trapped hole found only one that has at most a quarter of its orbital on any one atom, and whose depth this method can't give. Such a carrier can still be a small polaron that one atom shares with its neighbours. By r²SCAN or r²SCAN+rVV10, with the self-interaction taken out, most that we examined had over two thirds of their orbital on seven atoms. Whatever that state's energy, the charges −1 and −3 cross 0.96 eV above the valence-band top and 3.10 eV below the conduction-band bottom.", "At a charge of −3, its 7 nearest O (at first 2.28 to 2.74 Å away) move by 0.1 to 0.4 Å outwards. At a charge of +1, its 7 nearest O (at first 2.28 to 2.74 Å away) move by 0.1 to 0.4 Å outwards.", "These further numbers aren't settled. By r²SCAN's own states, at +1, 0, −1 and −3, (+1/−3) lies 0.99 eV above the valence-band top. At a charge of −2 the search for a trapped hole found one that is bound by 0.67 eV, but only 22% of it lies on its leading atom. The distortion that traps the hole costs 0.89 eV, so that its light would peak at 2.49 eV.", "With the Fermi level at the valence-band top, Ta on Bi's site and a distant vacancy of Ta together cost 1.3 eV less, so there this vacancy may turn into such a pair. Whether a charge more positive than −2 is stable isn't known, since that turns on an energy that this method can't give.", "These numbers aren't settled, and are only for information. The charges that came out stable are +1 and −3. With the Fermi level at the valence-band top, the formation energy came out at 2.71 eV at a charge of +1, 4.40 eV at 0, 4.77 eV at −1 and 6.57 eV or less at −2. A bound isn't a run's energy, but that of the next charge with a weakly bound carrier added. Counted from the valence-band top, the runs put the level (+1/−3) at 0.99 eV.", "O₂ is taken as no richer than at 1000 K and 1 bar, and all else is at 0 K. With the Fermi level less than 1.83 eV below the conduction-band bottom its energy is below zero, so it would form until it had pushed the Fermi level back.", "The remaining notes are on the crystal's structure and ground state.", "The ground state's band edges weren't searched for again with spin–orbit coupling, so its gap with that may be too wide.", "Without spin–orbit coupling, a wide gap in r²SCAN of an oxide of Bi is typically within about 10% of the measured edge of absorption."]}, "run_times": {"this_property": ["Our DFT code, r²SCAN single point (34 atoms, 18 k-points): 9 s on 16 vCPUs (AMD EPYC).", "Our DFT code, HSE06 single point with band energies (34 atoms, 18 k-points, bands at 2 k-points): 4.4 min on 16 vCPUs (AMD EPYC).", "Our DFT code, r²SCAN single point with band energies (34 atoms, 48 k-points, bands at 4 k-points): 16 s on 16 vCPUs (AMD EPYC).", "Our DFT code, r²SCAN DFPT Γ-point phonons, permittivity and Born charges with their ground state (34 atoms, 18 k-points, further k-points of its own for the field's response): 2.5 min on 16 vCPUs (AMD EPYC).", "pydefect, finite-size charge corrections, 62 runs: 2 to 8 s each on 4 vCPUs, summing to 2.9 min.", "Its runs, timed or not, include those on the perfect crystal, and any on an element, but not those behind its hull of competing phases."]}}